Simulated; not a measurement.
{"fragment": "chd", "formula": "C6H8", "abbreviations": {"chd": "1,3-cyclohexadiene, C6H8"}, "face": "C54-TiSi₂(111)", "about": "Part of a network of reactions for the thermal atomic layer deposition of TiSi2 on itself. The slab was cut from the crystal at rev-vdW-DF2's lattice (a = 4.805, b = 8.267, c = 8.541 Å), and is 6.9 Å thick, with its lowest 42% of atoms held and Si outermost. In rev-vdW-DF2 it had the lowest surface energy of 26 endings of 9 low-index faces that aren't polar, each in its smallest cell, at chemical potentials midway between those of the film's equilibria with its two neighbouring solids. In rev-vdW-DF2's tests of this slab with Cl, CO and an adatom, a finer k-mesh than the energies' moved an energy of adsorption by up to 0.01 eV (1.1%), a wider cell (where the site was the same) by 0.006 eV (0.5%), and more held layers by 0.04 eV (3.5%), where the percentages are of those energies' mean size. The film is taken to be this form of the crystal, though it may grow in another, or be amorphous.", "method": "Plane-wave PAW DFT. rev-vdW-DF2 made the structures and vibrations, from starts that learned potentials proposed, and r²SCAN+rVV10, optB88-vdW and RPBE are single points on those structures. optB88-vdW is close kin to rev-vdW-DF2, so their agreement shows little, and RPBE has no dispersion, so it binds large fragments too weakly. A star marks what is adsorbed. Each fragment is alone in its cell on a clean face, where a film that grows is crowded and rough. Energies are electronic, with no zero-point energy unless they say so. The slab is Ti24Si48, with its lowest 30 atoms held, in a cell of 1.36 nm² by 25 Å, with a dipole correction. Its k-mesh is 2×2 shifted for structures and 3×3 for energies, which are extrapolated from a Gaussian smearing of 0.2 eV. Each energy had a search for lower electronic states. rev-vdW-DF2's also tested for a magnet, and the other methods have spin only where it found one. Free molecules and solids were relaxed in rev-vdW-DF2 too, in cells and meshes of their own, and each method has one cutoff for them and the slab. Atoms count as bonded within 1.22 times the sum of their covalent radii plus 0.1 Å, and hollows of different stacking aren't told apart. Wavenumbers are with the slab held still, so by the reduced mass the stretch of a bond to one of its atoms is too low, by up to about half where that atom is much the lighter.", "search": "The learned potential PET-MAD relaxed 112 starts, which were made by docking it at random sites. It then tried 96 changes to the lowest. Another learned potential relaxed 144 more starts. DFT relaxed 4 of the proposed structures.", "known_errors": ["Against 9 binding energies of H, O and small molecules on Ru, Rh and Ir, derived from measurements, the mean absolute error was 0.33 eV (29% of the mean size) in rev-vdW-DF2, 0.49 (43%) in r²SCAN+rVV10, 0.33 (29%) in optB88-vdW and 0.29 (25%) in RPBE. In rev-vdW-DF2, all of them were too strong. RPBE's error is mostly that of NH₃ and two alkanes, which it binds too weakly or not at all. In rev-vdW-DF2, 7 differences between them of over 0.2 eV (0.61 on average) were 25% off, and 100% had the right sign. So rev-vdW-DF2 missed our pass mark (0.2 eV and 25%, with differences under 50% off and 85% right in sign). Trends between faces are barely tested. No measured case had a halogen, a precursor or a large ligand, or was on Mo or a compound.", "A random 75 early fragments were searched again, about three times as hard and from another seed. In rev-vdW-DF2 that found a state over 0.1 eV lower (3% of a mean formation energy) in 6 of them, by at most 0.8 eV. The larger ones among them had had about 50 to 65 starts on PET-MAD, where later ones have 112."], "first_starts_that_became_something_else_on_PET-MAD": {"[CH]1[CH2][CH2][CH]2[CH][CH]12*": 1, "cyclo[CCHCH2CH2CHCH]* + H*": 1, "[CH]1[CH][CH]2[CH2][CH2][CH]12*": 1}, "adsorption_energy_eV": {"reaction": "chd(g) → chd*", "rev-vdW-DF2": -0.86, "r²SCAN+rVV10": -0.91, "optB88-vdW": -0.88, "RPBE": 0.32, "range": "1.23 eV, 166% of their mean size (0.05 eV without RPBE)", "signs": "differ, but only by RPBE's"}, "formation_energy_eV": {"reaction": "6 CH4(g) → chd* + 8 H2(g)", "rev-vdW-DF2": 5.69, "r²SCAN+rVV10": 6.48, "optB88-vdW": 5.62, "RPBE": 7.58, "range": "1.96 eV, 31% of their mean size (0.86 eV without RPBE)", "signs": "agree"}, "desorption": {"about": "Whole, by detailed balance with an ideal gas, assuming that every collision sticks with no barrier, on 15 sites a nm². It may react sooner. The adsorbate's atoms vibrate harmonically on a rigid slab, with imaginary modes and those under 50 cm⁻¹ raised to that, which understates the entropy of what is loosely bound.", "°C": [200, 300, 400], "rev-vdW-DF2_zero_point_change_on_adsorbing_eV": 0.04, "free_energy_of_adsorption_at_10_Pa_eV": {"rev-vdW-DF2": [0.56, 0.84, 1.13], "r²SCAN+rVV10": [0.5, 0.79, 1.07], "optB88-vdW": [0.54, 0.82, 1.11]}, "log10_rate_constant_per_s": {"rev-vdW-DF2": [9.9, 11.3, 12.3], "r²SCAN+rVV10": [9.3, 10.8, 11.9], "optB88-vdW": [9.7, 11.1, 12.2], "range": [0.6, 0.5, 0.4]}, "unbound_at_this_structure_or_too_weakly_bound_for_a_rate_in": ["RPBE"]}, "in_rev-vdW-DF2": {"bonded": "C to 1 Si (×2)", "bonds_to_the_slab_Å": {"C5–Si(s)": [1.98], "C13–Si(s)": [1.93]}, "own_bonds_Å": {"C1–C3": 1.36, "C3–C5": 1.49, "C5–C7": 1.55, "C7–C10": 1.53, "C1–C13": 1.5, "C10–C13": 1.53}, "bader_charge_e": -1.21, "bader_charges_e": {"C1": -0.13, "C3": -0.11, "C5": -0.53, "C7": 0.03, "C10": 0.05, "C13": -0.58}, "work_function_eV": {"clean": 4.68, "with_it": 4.24}, "largest_move_of_a_slab_atom_Å": 0.55, "wavenumbers_cm-1": "95 111 115 193 196 248 377 441 512 535 592 711 746 809 849 895 907 919 990 996 1043 1059 1067 1125 1181 1191 1267 1279 1297 1311 1347 1422 1431 1539 2888 2906 2956 2961 2965 2972 3044 3068", "poses_and_their_eV_above_it_on_the_structures_mesh": [["C to 1 Si (×2)", 0.0], ["C to 1 Si (×2)", 0.03], ["C to 1 Si (×2)", 0.16]], "structure_Å": "C1 0.00 0.00 1.84; H2 -0.50 0.97 1.88; C3 1.36 -0.08 1.84; H4 1.96 0.83 1.91; C5 2.10 -1.37 1.83; H6 3.07 -1.25 2.33; C7 1.31 -2.59 2.37; H8 1.17 -3.33 1.57; H9 1.92 -3.09 3.14; C10 -0.07 -2.24 2.92; H11 -0.66 -3.16 3.05; H12 0.02 -1.76 3.92; C13 -0.80 -1.25 2.00; H14 -1.82 -1.03 2.36; Si(s) 2.46 -1.52 -0.12; Si(s) -0.99 -1.79 0.16"}, "run_times": ["a search for a fragment's poses with the learned potential PET-MAD (86 atoms): 760 s on 16 vCPUs (AMD EPYC).", "relaxations with a learned potential, and not DFT (86 atoms): 33 s on one shared H100.", "rev-vdW-DF2 relaxation of a slab, 5 runs (72 to 86 atoms): 25 to 153 s each on 16 vCPUs (AMD EPYC).", "rev-vdW-DF2 single point on a slab, with a search for lower electronic states, 3 runs (72 to 86 atoms): 14 to 294 s each on 16 vCPUs (AMD EPYC).", "r²SCAN+rVV10 single point on a slab, with a search for lower electronic states, 2 runs (72 to 86 atoms): 85 to 200 s each on 16 vCPUs (AMD EPYC).", "optB88-vdW single point on a slab, with a search for lower electronic states, 2 runs (72 to 86 atoms): 27 to 63 s each on 16 vCPUs (AMD EPYC).", "RPBE single point on a slab, with a search for lower electronic states, 2 runs (72 to 86 atoms): 19 to 50 s each on 16 vCPUs (AMD EPYC).", "rev-vdW-DF2 force constants of an adsorbate by finite differences in the DFT code, 3 runs (86 atoms): 282 to 547 s each on 16 vCPUs (AMD EPYC)."]}